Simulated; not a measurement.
{"formula": "CaPdF6", "space_group": "R-3", "property": "surface energy and band edges", "of": {"face": "(0 1 -1 2)", "termination": "F, with 2 F at 1.13 Å beneath it as cut"}, "method": {"name": "r²SCAN on a slab, with HSE06 for the band edges that are marked so", "program": "dft", "known_error": "In our tests on ten faces, ionisation energies were on average 0.4 eV off in HSE06 and 0.8 in r²SCAN, and up to 1.1 and 1.7 too low (MgO), and seven faces' affinities 0.3 and 0.4 eV off on average, and up to 0.9 and 1.2; the surface energy is untested."}, "notes": ["The band edges are the crystal's own, and leave out the face's states in the gap.", "The cut breaks 6.7 Ca–F (2.27 Å) bonds per nm², for the two new faces together.", "The slab is bare and stoichiometric. A learned potential (PET-OMat) chose its cut and starting positions, from which r²SCAN relaxed it, with its middle held. A reconstruction may have been missed.", "The remaining notes are on the crystal's structure and ground state.", "In our tests on compounds of Rh, Ir, Pd, Pt or Au with oxygen or a halogen, the gap in r²SCAN was typically 30 to 50% narrower than HSE06's, which may itself be too wide."], "values": {"surface_energy_J_per_m2": 0.36, "ionisation_energy_eV": 9.18, "electron_affinity_eV": 6.48, "ionisation_energy_hse06_eV": 10.54, "electron_affinity_hse06_eV": 6.03, "gap_at_face_eV": 2.39, "filled_surface_states_above_valence_top_eV": 0.31, "tensile_surface_stress_averaged_over_directions_N_per_m": 0.3, "outer_atoms_move_out_from_slab_middle_A": {"F": 0.01}}, "structure": {"cell": {"a": 5.184, "c": 14.659}, "sites": [["Ca", "3a", 0, 0, 0], ["Pd", "3b", 0, 0, 0.5], ["F", "18f", 0.0373, 0.3653, 0.2432]], "relaxed_in": "r²SCAN", "starting_structure": "a measured one from the Crystallography Open Database", "slab": {"atoms": 40, "thickness_A": 19.1, "surface_cell": {"a": 5.18, "b": 5.73, "gamma": 90.0}}}, "ground_state": {"method": "r²SCAN", "program": "dft", "energy_above_hull_meV_per_atom": 0, "magnetic_order": "none"}, "run_times": {"this_property": ["The learned potential PET-OMat, first guess at the structure, which DFT may not use (8 atoms): 9 s on 4 vCPUs (AMD EPYC).", "The learned potential PET-OMat, screening and relaxations of candidate slabs, 3 runs (at most 128 atoms): from 1.7 min (1 face) to 9.6 min (14 faces) on 16 vCPUs, summing to 13 min.", "r²SCAN relaxation in a fixed cell, 4 runs (cell with vacuum): from 15 s (24 atoms, 12 k-points, 7 steps) to 46 s (48 atoms, 8 k-points, 12 steps) on 16 vCPUs (AMD EPYC), summing to 2.2 min.", "r²SCAN single point, 4 runs (cell with vacuum): from 12 s (24 atoms, 16 k-points) to 24 s (48 atoms, 8 k-points) on 16 vCPUs (AMD EPYC), summing to 78 s.", "r²SCAN single point, 4 runs: from 8 s (8 atoms, 112 k-points) to 20 s (16 atoms, 48 k-points) on 4 vCPUs (AMD EPYC), summing to 66 s.", "r²SCAN single point with band energies (40 atoms, 16 k-points, bands at 38 k-points, cell with vacuum): 42 s on 16 vCPUs (AMD EPYC).", "r²SCAN single point with band energies, 2 runs (8 atoms, bands at 1 k-point): 6 s (4×4×4 k-mesh) and 8 s (98 k-points) on 4 vCPUs (AMD EPYC).", "HSE06 single point with band energies (8 atoms, 98 k-points, bands at 2 k-points): 10 s on 16 vCPUs (AMD EPYC).", "HSE06 single point (24 atoms, 9 k-points, cell with vacuum): 4.5 min on 16 vCPUs (AMD EPYC).", "Together these used 6.0 vCPU-hours.", "These runs were for 3 cuts of its faces together."]}}